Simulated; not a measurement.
{"formula": "CaScBi2", "space_group": "R-3m", "property": "relaxed structure and formation energy", "method": {"name": "r²SCAN+rVV10", "program": "our DFT code"}, "notes": ["A learned potential took the relaxation's first steps, and DFT finished it. No distortion of lower symmetry was looked for, except any that an order of spins or orbitals brings, so the crystal may be unstable against one.", "The values with spin–orbit coupling rest on a further run, with no atom moved. All the others leave it out. In our tests on six compounds, our DFT code and VASP differed by 0.01 eV per atom on average in the coupling's effect on the formation energy.", "The hull is built from a list of measured and predicted phases of these elements, in the same method. Most of those were relaxed by a learned potential and then loosely by DFT, which in a few left the potential's cell as it was.", "In our tests the cohesive energies of 22 transition metals missed by 0.4 eV per atom on average, and a compound carries its elements' errors in proportion.", "Without spin–orbit coupling, which lowers free atoms of Tl, Pb, Bi and Po, the cohesive energy is too high.", "The states at the Fermi level are averaged over about 0.1 eV.", "The formation energy is relative to fcc Ca, hcp Sc (ferromagnetic in r²SCAN+rVV10, unlike the real metal; the moments lower that metal by about 40 meV per Sc atom) and rhombohedral Bi.", "Our list of phases has no other structure of this formula, so none was compared."], "values": {"formation_energy_eV_per_atom": -0.83, "energy_above_hull_meV_per_atom": 71, "cohesive_energy_eV_per_atom": 3.71, "band_gap_eV": 0.0, "states_at_fermi_level_per_eV_per_atom": 0.44, "unenhanced_sommerfeld_coefficient_mJ_per_K2_per_mol_of_atoms": 1.04, "density_g_per_cm3": 6.96, "volume_Å3_per_atom": 29.99, "magnetic_order": "none", "formation_energy_with_spin_orbit_eV_per_atom": -0.854, "band_gap_with_spin_orbit_eV": 0.0, "states_at_fermi_level_with_spin_orbit_per_eV_per_atom": 0.47, "dimensions_of_bonding": 3, "is_polar": false, "nearest_neighbours_Å": {"Sc–Bi": 3.0, "Ca–Bi": 3.22}, "neighbours": {"Ca": "6 Bi at 3.22 Å [octahedron, angles 84 to 96°]", "Sc": "6 Bi at 3.00 Å [octahedron]", "Bi": "3 Sc at 3.00 Å and 3 Ca at 3.22 Å"}, "lowest_mixture_of_other_formulas": [{"formula": "ScBi", "space_group": "P6_3/mmc", "share_of_atoms": 0.5, "formation_energy_eV_per_atom": -0.864, "structure_is_from": "our own calculations"}, {"formula": "Ca11Bi10", "space_group": "I4/mmm", "share_of_atoms": 0.438, "formation_energy_eV_per_atom": -0.98, "structure_is_from": "the Materials Project"}, {"formula": "CaBi2", "space_group": "Cmcm", "share_of_atoms": 0.062, "formation_energy_eV_per_atom": -0.641, "structure_is_from": "the Materials Project"}], "energy_above_that_mixture_meV_per_atom": 71}, "structure": {"cell": {"a": 4.324, "c": 22.223}, "sites": [["Ca", "3a", 0, 0, 0], ["Sc", "3b", 0, 0, 0.5], ["Bi", "6c", 0, 0, 0.2415]], "relaxed_in": "r²SCAN+rVV10", "before_relaxation": {"source": "a calculated one from the Alexandria database", "space_group": "R-3m", "cell": {"a": 4.313, "c": 22.954}, "sites": [["Ca", "3a", 0, 0, 0], ["Sc", "3b", 0, 0, 0.5], ["Bi", "6c", 0, 0, 0.2416]]}}, "notes_on_the_results": {"notes": ["No moments survive from a start with parallel spins."], "on_the_method": {"known_error": "On compounds with a large volume per atom in our tests, it missed measured formation enthalpies by 0.06 eV per atom and volumes by 1.7% on average. Its competing phases and elements may have used any of our builds. Put on one zero, their energies agreed within 0.13 meV per atom in nine of ten, but about one magnetic run in fifty ended in another state."}}, "run_times": {"relaxation_and_ground_state": ["The learned potential PET-MAD, first guess at the structure, which DFT may not use (4 atoms): 14 s on 4 vCPUs (Intel Xeon).", "Our DFT code, r²SCAN+rVV10 single point, 3 runs (4 atoms): from 6 s (256 k-points, light settings) to 15 s (256 k-points, spin-polarised, light settings) on 4 vCPUs (Intel Xeon), summing to 28 s.", "Our DFT code, r²SCAN+rVV10 relaxation (4 atoms, 392 k-points, 7 steps): 14 s on 4 vCPUs (Intel Xeon).", "Our DFT code, r²SCAN+rVV10 relaxation (4 atoms, 2,025 k-points, 2 steps): 10 s on 16 vCPUs (AMD EPYC).", "Our DFT code, r²SCAN+rVV10 single point with band energies (4 atoms, 400 k-points, bands at 229 k-points): 27 s on 4 vCPUs (Intel Xeon).", "Our DFT code, r²SCAN+rVV10 single point with density of states (4 atoms, 1,323 k-points): 8 s on 16 vCPUs (AMD EPYC).", "Our DFT code, r²SCAN+rVV10+SOC single point with density of states (4 atoms, 1,323 k-points): 18 s on 16 vCPUs (AMD EPYC).", "Together these used 15 vCPU-minutes."]}}